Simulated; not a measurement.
{"formula": "Ba2ThTcO6", "space_group": "Fm-3m", "property": "electric field gradients and quadrupole couplings", "method": {"name": "r²SCAN", "program": "dft", "known_error": "In our tests on 74 crystals, none a known magnet or with a U, 83 quadrupole couplings lay typically 10% from the measured ones, but small ones can be far off, and in four salts with nearly degenerate d orbitals Fe's Mössbauer splittings were mostly 1.6 to 3 times too large."}, "notes": ["The gradients are for atoms at rest. Vzz is the tensor's principal value of largest size. A coupling is the size of eQVzz/h, for the isotope's tabulated quadrupole moment Q (Stone, IAEA, INDC(NDS)-0833, 2021).", "Spin–orbit coupling is left out, which can move the gradients at and beside Th. In our tests it moved some heavy elements' by next to nothing, and Bi's in Bi₂Se₃ by over half.", "We haven't compared a gradient at Th with measurement, so the known error doesn't cover it.", "The gradients are those of the magnetic state, whose order, uneven filling of the orbitals or slight distortion can give a site a gradient or an asymmetry that the structure's symmetry forbids. Where it makes a site's atoms differ, the largest is given. An NQR line leaves out the hyperfine field of that order, which would split it.", "The remaining notes are on the crystal's structure and ground state.", "r²SCAN can choose the wrong magnetic order, or give one to a crystal that really has none."], "caution": "The crystal's structure or ground state is in some doubt; see the notes after the results.", "structure": {"cell": {"a": 8.585}, "sites": [["Ba", "8c", 0.25, 0.25, 0.25], ["Th", "4a", 0, 0, 0], ["Tc", "4b", 0.5, 0.5, 0.5], ["O", "24e", 0.265, 0, 0]], "relaxed_in": "r²SCAN", "starting_structure": "a calculated one from the Alexandria database"}, "values": {"sites": {"Ba": {"Vzz_1e21_V_per_m2": 0.038, "asymmetry": 0.0, "isotope": "137Ba", "quadrupole_coupling_size_MHz": 0.217, "highest_NQR_line_MHz": 0.109}, "Th": {"Vzz_1e21_V_per_m2": -0.061, "asymmetry": 0.0, "isotope": "229Th", "quadrupole_coupling_size_MHz": 4.59, "highest_NQR_line_MHz": 1.38}, "Tc": {"Vzz_1e21_V_per_m2": 0.1, "asymmetry": 0.0, "isotope": "99Tc", "quadrupole_coupling_size_MHz": 0.31, "highest_NQR_line_MHz": 0.052}, "O": {"Vzz_1e21_V_per_m2": 2.16, "asymmetry": 0.07, "Vzz_axis": "along ⟨100⟩ (towards a neighbouring Tc)", "isotope": "17O", "quadrupole_coupling_size_MHz": 1.34, "highest_NQR_line_MHz": 0.4}}}, "ground_state": {"method": "r²SCAN", "program": "dft", "energy_above_hull_meV_per_atom": 55, "magnetic_order": "antiferromagnetic"}, "notes_on_the_results": {"notes": ["Among the atoms of O, Vzz lies along 3 different directions.", "By Löwdin's projections, O's p orbital along the axis of Vzz holds 1.58 electrons, and the two across it 1.68 each on average. These counts move charge from anions to cations, so they compare only between sites with like neighbours, and to about 0.03 electron. In our tests an imbalance of under 0.2 electron followed the gradient poorly.", "The remaining notes are on the crystal's structure and ground state.", "Without a U, the gap in r²SCAN of a compound with moments on an open d shell can be several times too narrow."]}, "run_times": {"this_property": ["r²SCAN single point with electric field gradients (20 atoms, 108 k-points, spin-polarised): 59 s on 4 vCPUs (Intel Xeon).", "r²SCAN single point (20 atoms, 108 k-points, spin-polarised): 68 s on 4 vCPUs (Intel Xeon).", "Together these used 8.5 vCPU-minutes."]}}